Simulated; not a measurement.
{"formula": "Sr3P4", "space_group": "Fdd2", "property": "point defect", "of": {"defect": "Ge on P's site", "site": ["P", "16b", 0.0808, 0.4988, 1.002]}, "method": {"name": "DD-RSH-CAM supercell at one k-point, with the atoms held where r²SCAN+rVV10 left them after a search in PBEsol, and corrected for its size", "program": "VASP 6.6.1, with our DFT code for the band gap and the permittivities, and pydefect 0.10.1 for the correction", "known_error": "Four deep acceptors' levels were 0.4 to 1.2 eV deeper than measured."}, "notes": ["VASP then ran DD-RSH-CAM on four of the defect's structures and on the perfect cell, with the atoms held. Those are the states that were stable in r²SCAN or might become so, and the hybrid hasn't tested any other charge. The valence-band top is the perfect cell's highest level, moved by r²SCAN's step from its k-point to the true top, and the gap of 1.6 eV is DD-RSH-CAM's by our DFT code. DD-RSH-CAM's share of exact exchange falls from 100% at short range to 12% at long range, which is the inverse of the crystal's electronic permittivity, and is half way between at 0.4 Å.", "Only the nearest neighbours are listed, so longer bonds may be left out."], "caution": "The crystal's structure or ground state is in some doubt; see the notes after the results.", "values": {"host_band_gap_eV": 1.6, "stable_charges": [1, 0, -1], "transition_levels": [{"charges": "+1/0", "above_valence_band_eV": 0.39, "below_conduction_band_eV": 1.21}, {"charges": "0/-1", "above_valence_band_eV": 0.84, "below_conduction_band_eV": 0.76}]}, "structure": {"cell": {"a": 14.26, "b": 17.33, "c": 5.833}, "sites": [["Sr", "8a", 0, 0, 0], ["Sr", "16b", 0.0022, 0.1684, 0.5048], ["P", "16b", 0.0808, 0.4988, 1.002], ["P", "16b", 0.0915, 0.1726, 0.9948]], "relaxed_in": "r²SCAN+rVV10", "starting_structure": "a measured one from the Crystallography Open Database"}, "ground_state": {"method": "r²SCAN+rVV10", "program": "our DFT code", "energy_above_hull_meV_per_atom": 0, "magnetic_order": "none"}, "notes_on_the_results": {"notes": ["Charges from +1 to −1 were calculated, in a supercell of 56 atoms whose images lie 11.7 Å apart. There, at one mean-value k-point, away from Γ, VASP relaxed eight defect structures with PBEsol, and then, with r²SCAN+rVV10, the best at each charge that the defect held. A relaxation stops, often at its first step in the second functional, once it is predicted to gain under 4 meV more in the first or 8 meV in the second, and that gain is counted. One that runs out of steps may have up to 50 meV left. The size correction (after Kumagai and Oba) uses a static permittivity of 12.3 to 16.3 by axis. Of two sites it is on the one that is lowest at a charge of −1, by 0.58 eV in PBEsol. Its other charges were started only there, and on another site its levels may differ.", "As the Fermi level rises through the gap, the defect's charge goes from +1 to 0, then −1. (+1/0) lies 0.39 eV above the valence-band top and 1.21 eV below the conduction-band bottom. (0/−1) lies 0.84 eV above the valence-band top and 0.76 eV below the conduction-band bottom.", "Counting from the valence-band top, the study from r²SCAN+rVV10's energies, in HSE06's gap of 1.5 eV, has (+1/0) at 0.33 eV; (0/−1) at 0.79 eV. That puts (+1/0) 1.16 eV and (0/−1) 0.71 eV below HSE06's conduction-band bottom.", "At a charge of −1, it has 2 P at 2.42 Å, where P had 2 P at 2.23 to 2.30 Å. At a charge of 0, with one unpaired electron and 45% of the atoms' spin on one Ge, it has 2 P at 2.32 to 2.42 Å, where P had 2 P at 2.23 to 2.30 Å. At a charge of +1, it has 2 P at 2.27 to 2.36 Å, where P had 2 P at 2.23 to 2.30 Å, and lies 0.3 Å off the site.", "The remaining notes are on the crystal's structure and ground state.", "At its size, the gap in r²SCAN+rVV10 is typically 20 to 40% too narrow, by our tests, and can be under half the real one."]}, "run_times": {"this_property": ["Our DFT code, r²SCAN DFPT permittivity and Born charges with their ground state (14 atoms, 81 k-points, further k-points of its own for the field's response): 36 s on 16 vCPUs (AMD EPYC).", "Our DFT code, RPA@r²SCAN dielectric matrix at one q-point with its ground state (14 atoms, 3 k-points, 1,503 empty bands, 150 eV screening cutoff): 78 s on 16 vCPUs (AMD EPYC).", "Our DFT code, DD-RSH-CAM single point (14 atoms, 75 k-points): 4.4 min on 16 vCPUs (AMD EPYC).", "Our DFT code, DD-RSH-CAM's screened stand-in single point with band energies (14 atoms, 75 k-points, bands at 4 k-points): 7.5 min on 16 vCPUs (AMD EPYC).", "Our DFT code, r²SCAN single point, 2 runs (14 atoms): 14 s (24 k-points) and 38 s (160 k-points) on 4 vCPUs (AMD EPYC).", "Our DFT code, r²SCAN single point with band energies (14 atoms, 24 k-points, bands at 45 k-points): 9 s on 16 vCPUs (AMD EPYC).", "Our DFT code, r²SCAN single point with band energies, 3 runs (14 atoms): from 17 s (24 k-points, bands at 15 k-points) to 23 s (24 k-points, bands at 26 k-points) on 4 vCPUs (AMD EPYC), summing to 60 s.", "Our DFT code, HSE06 single point with band energies (14 atoms, 75 k-points, bands at 4 k-points): 4.7 min on 16 vCPUs (AMD EPYC).", "Our DFT code, r²SCAN DFPT Γ-point phonons, permittivity and Born charges with their ground state (14 atoms, 81 k-points, further k-points of its own for the field's response): 76 s on 16 vCPUs (AMD EPYC).", "pydefect, finite-size charge corrections, 25 runs: 2 to 4 s each on 4 vCPUs (AMD EPYC), summing to 61 s.", "Its runs, timed or not, include those on the perfect crystal, and the semilocal search for the defect's structures."]}}